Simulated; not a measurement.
{"formula": "Y2Ir4InSi3", "space_group": "P-4m2", "property": "Mössbauer parameters", "of": {"nucleus": "193Ir"}, "method": {"name": "r²SCAN", "program": "dft", "known_error": "These runs use's own PAW data, which differ from the ground state's."}, "notes": ["Spin–orbit coupling is left out, which can move the gradients at and beside Ir and In. In our tests it moved some heavy elements' by next to nothing, and Bi's in Bi₂Se₃ by over half."], "structure": {"cell": {"a": 4.123, "c": 10.321}, "sites": [["Y", "2g", 0, 0.5, 0.2421], ["Ir", "1a", 0, 0, 0], ["Ir", "1b", 0.5, 0.5, 0], ["Ir", "2g", 0, 0.5, 0.6521], ["In", "1c", 0.5, 0.5, 0.5], ["Si", "1d", 0, 0, 0.5], ["Si", "2g", 0, 0.5, 0.8767]], "relaxed_in": "r²SCAN", "starting_structure": "a guess, made by putting other elements into a known structure and scaling its cell"}, "values": {"sites": {"Ir1": {"isomer_shift_mm_per_s": 0.03, "quadrupole_splitting_mm_per_s": 1.96, "Vzz_1e21_V_per_m2": 12.7, "asymmetry": 0, "Vzz_axis": "along c"}, "Ir2": {"isomer_shift_mm_per_s": 0.02, "quadrupole_splitting_mm_per_s": 1.95, "Vzz_1e21_V_per_m2": 12.6, "asymmetry": 0, "Vzz_axis": "along c"}, "Ir3": {"isomer_shift_mm_per_s": 1.09, "quadrupole_splitting_mm_per_s": 1.73, "Vzz_1e21_V_per_m2": 11.0, "asymmetry": 0.39, "Vzz_axis": "at right angles to c"}}, "mean_isomer_shift_mm_per_s": 0.56}, "ground_state": {"method": "r²SCAN", "program": "dft", "energy_above_hull_meV_per_atom": 91, "magnetic_order": "none"}, "notes_on_the_results": {"notes": ["The parameters are for atoms at rest. Velocities are for the γ ray of 73 keV. The splitting has the sign of eQVzz, for the ground level's tabulated quadrupole moment Q of +751 mb (Stone, IAEA, INDC(NDS)-0833, 2021). A site's number counts its element's sites in the structure's order.", "By Löwdin's projections in the DFT code, Ir1's d orbitals hold 8.12 electrons, and dxy + dx²−y² − (dxz + dyz)/2 − dz² is −0.22, with z along the axis of Vzz; Ir2's d orbitals hold 8.12 electrons, and dxy + dx²−y² − (dxz + dyz)/2 − dz² is −0.20, with z along the axis of Vzz; Ir3's d orbitals hold 8.22 electrons, and dxy + dx²−y² − (dxz + dyz)/2 − dz² is −0.07, with z along the axis of Vzz. These counts move charge from anions to cations, so they compare only between sites with like neighbours, and to about 0.03 electron. A positive imbalance makes Vzz more positive, but uneven p orbitals, which aren't counted, often outweigh it.", "The isomer shift is against Ir metal, from the density at the nucleus by a straight line that is fitted to the measured shifts of 7 sites. So few sites make the known error itself unsure, and five of them are complex ions, which we calculated in salts of our own choice."]}, "run_times": {"this_property": ["r²SCAN single point with electric field gradients (10 atoms, 2,250 k-points): 1.9 min on 4 vCPUs (Intel Xeon).", "r²SCAN single point with electric field gradients on a coarser k-mesh as a check (10 atoms, 1,024 k-points): 1.8 min on 4 vCPUs (Intel Xeon).", "r²SCAN single point (10 atoms, 486 k-points): 36 s on 4 vCPUs (AMD EPYC).", "Together these used 17 vCPU-minutes."]}}